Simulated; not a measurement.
{"formula": "FeSbO2F2", "space_group": "C2/c", "property": "surface energy and band edges", "of": {"face": "(1 1 -1)", "termination": "F, with Sb at 0.36 Å beneath it as cut"}, "method": {"name": "r²SCAN+U (U = 2.5 eV on Fe) on a slab, with HSE06 for the band edges that are marked so", "program": "dft", "known_error": "Magnets with a gap are untested, and on ten faces of other crystals ionisation energies were on average 0.8 eV too low in r²SCAN and 0.4 eV off in HSE06, and up to 1.7 and 1.1 too low. No slab in those tests had a U."}, "notes": ["The slab was started in the crystal's magnetic order, and no other was tried at the face.", "The moments are sizes, for each element's outermost atoms, however deep those lie. Each is within a sphere whose radius is about 0.4 of its atom's shortest bond, so a change in that bond at the face changes the value by that alone.", "The cut isn't flat, but goes round some atoms.", "The cut breaks 4.6 Fe–F (1.99 Å) and 4.6 Sb–O (2.20 Å) bonds per nm², for the two new faces together.", "With a U, the d or f electrons at a face may have several states, and no other was sought.", "The slab is bare and stoichiometric. A learned potential (PET-OMat) chose its cut and starting positions, from which r²SCAN+U relaxed it, with its middle held. A reconstruction may have been missed.", "The values leave out spin–orbit coupling.", "The remaining notes are on the crystal's structure and ground state.", "In our tests on oxides, the gap in r²SCAN with a U missed measured ones by 0.5 eV on average, and was about as often too wide as too narrow.", "r²SCAN+U can choose the wrong magnetic order, or give one to a crystal that really has none."], "structure": {"cell": {"a": 11.918, "b": 4.987, "c": 5.514, "beta": 103.85}, "sites": [["Fe", "4c", 0.25, 0.25, 0], ["Sb", "4e", 0, 0.1835, 0.25], ["O", "8f", 0.0979, 0.0886, 0.9706], ["F", "8f", 0.1975, 0.4507, 0.6809]], "relaxed_in": "r²SCAN+U (U = 2.5 eV on Fe)", "starting_structure": "a measured one from the Crystallography Open Database", "slab": {"atoms": 120, "thickness_A": 18.3, "surface_cell": {"a": 7.43, "b": 11.87, "gamma": 80.4}}}, "values": {"surface_energy_J_per_m2": 0.5, "ionisation_energy_eV": 6.3, "electron_affinity_eV": 4.71, "ionisation_energy_hse06_eV": 6.71, "electron_affinity_hse06_eV": 4.38, "gap_at_face_eV": 1.59, "tensile_surface_stress_averaged_over_directions_N_per_m": 0.3, "outer_atoms_move_out_from_slab_middle_A": {"F": -0.06}, "moment_within_spheres_of_topmost_atoms_μB": {"Fe": 3.92}, "their_moment_within_spheres_in_the_crystal_μB": {"Fe": 4.03}}, "ground_state": {"method": "r²SCAN+U", "program": "dft", "energy_above_hull_meV_per_atom": 0, "magnetic_order": "antiferromagnetic"}, "run_times": {"this_property": ["The learned potential PET-OMat, first guess at the structure, which DFT may not use (24 atoms): 8 s on 4 vCPUs (Intel Xeon).", "The learned potential PET-OMat, screening and relaxations of candidate slabs, 4 runs: from 2.1 min (at most 96 atoms, 1 face) to 8.3 min (at most 96 atoms, 13 faces) on 16 vCPUs, summing to 17 min.", "r²SCAN+U relaxation in a fixed cell, 6 runs (spin-polarised, cell with vacuum): from 91 s (72 atoms, 6 k-points, 6 steps) to 4.8 min (144 atoms, 4 k-points, 7 steps) on 16 vCPUs (AMD EPYC), summing to 18 min.", "r²SCAN+U single point, 12 runs (spin-polarised): from 8 s (24 atoms, 45 k-points) to 3.2 min (120 atoms, 8 k-points, cell with vacuum) on 16 vCPUs (AMD EPYC), summing to 13 min.", "r²SCAN+U single point with band energies, 3 runs (spin-polarised, cell with vacuum): from 4.2 min (120 atoms, 6 k-points, bands at 17 k-points) to 9.2 min (120 atoms, 8 k-points, bands at 22 k-points) on 16 vCPUs (AMD EPYC), summing to 21 min.", "r²SCAN+U single point with band energies (24 atoms, 24 k-points, bands at 1 k-point, spin-polarised): 20 s on 4 vCPUs (AMD EPYC).", "HSE06 single point with band energies (24 atoms, 24 k-points, bands at 3 k-points, spin-polarised): 48 s on 16 vCPUs (AMD EPYC).", "HSE06 single point, 3 runs (spin-polarised, cell with vacuum): from 3.9 min (72 atoms, 3 k-points) to 7.5 min (96 atoms, 3 k-points) on 16 vCPUs (AMD EPYC), summing to 17 min.", "Together these used 23 vCPU-hours.", "These runs were for 3 cuts of its faces together."]}}